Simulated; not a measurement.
{"formula": "MnHfF6", "space_group": "Fm-3m", "property": "Bader charges", "method": {"name": "r²SCAN+U (U = 1.7 eV on Mn), with Bader's analysis of the density", "program": "our DFT code", "known_error": "In our tests on over 100 crystals, our DFT code's and VASP's mean charges of an element differed by 0.01 e in the median, and by about 0.3 e at most, in perchlorates, where our DFT code's match a calculation with all the electrons."}, "notes": ["A Bader charge is not an oxidation state: in a salt it's usually smaller, and in an alloy it also counts how the atoms share the space.", "Our own script averages the atoms' charges, and gives any maximum of the density on a bond between two like atoms of a non-metal or metalloid to those atoms.", "The values leave out spin–orbit coupling.", "The remaining notes are on the crystal's structure and ground state.", "In our tests on five chlorides and bromides, the gap in r²SCAN with a U was up to 1.5 eV too narrow. We have tested no fluoride, whose gap may be several eV too narrow.", "r²SCAN+U can choose the wrong magnetic order, or give one to a crystal that really has none."], "values": {"mean_charges_e": {"Mn": 1.71, "Hf": 2.94, "F": -0.77}, "mean_basin_volumes_Å3": {"Mn": 10.0, "Hf": 9.8, "F": 16.9}}, "structure": {"cell": {"a": 8.224}, "sites": [["Mn", "4a", 0, 0, 0], ["Hf", "4b", 0.5, 0.5, 0.5], ["F", "24e", 0.2567, 0, 0]], "relaxed_in": "r²SCAN+U (U = 1.7 eV on Mn)", "starting_structure": "a calculated one from the Materials Project"}, "ground_state": {"method": "r²SCAN+U", "program": "our DFT code", "energy_above_hull_meV_per_atom": 0, "magnetic_order": "antiferromagnetic"}, "notes_on_the_results": {"notes": ["The basins leave out 13% of the cell, where the density is under 0.001 electrons per bohr³."]}, "run_times": {"this_property": ["Our DFT code, r²SCAN+U single point with Bader charges (16 atoms, 256 k-points, spin-polarised): 25 s on 16 vCPUs (AMD EPYC)."]}}